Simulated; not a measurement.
{"formula": "BaS4O13", "space_group": "C2/c", "property": "Seebeck coefficient against doping and temperature", "of": {"carriers": "electrons"}, "method": {"name": "Boltzmann equation at a constant relaxation time, on HSE06's bands with spin–orbit coupling, as our own script fitted them to its levels and r²SCAN's", "program": "The DFT code and BoltzTraP2 26.3.1", "known_error": "In our only tests with gaps over 1 eV in r²SCAN, on three oxides and TiCoSb, whose gaps reach 2.2 eV, it fell short of all 14 measured coefficients, typically by a third. Our checks add no k-points between the lines that a note describes, so a value can occasionally be off by several times what they show, above all where many bands cross near an edge, as in a supercell."}, "notes": ["Each mass is that of one parabolic band with as many electrons and the same conductivity or Seebeck coefficient.", "The values without an axis are for grains of all orientations side by side. In so low a symmetry the axes are the conductivity's principal ones, which are found anew at each doping and temperature.", "While one sign of carrier conducts, the coefficient depends on how the relaxation time changes with energy, and not on its length. The second set of values has scattering in proportion to the density of states, which in doped crystals missed measurements by more, nearly always falling short, and sometimes had the wrong sign.", "The highest power factor is sought among the dopings of 10¹⁷ to 10²¹ per cm³ that give the coefficient the carriers' own sign, and leave the Fermi level within 0.5 eV of the gap.", "Doping only moves the Fermi level in the static crystal's bands, which is crude at 10²¹ per cm³. Phonon drag and polarons are left out, and whether the crystal can be so doped or so heated isn't calculated.", "The remaining notes are on the crystal's structure and ground state.", "The gap in r²SCAN is typically 20 to 30% too narrow, by our tests."], "values": {"net_doping_per_cm3": [1e+18, 1e+19, 1e+20, 1e+21], "seebeck_coefficient_microvolt_per_K": {"300 K": [-459, -265, -101, -18], "600 K": [-551, -354, -169, -39], "900 K": [-606, -408, -217, -61]}, "seebeck_coefficient_with_scattering_by_density_of_states_microvolt_per_K": {"300 K": [-410, -217, -62, 26], "600 K": [-494, -298, -115, 27], "900 K": [-546, -348, -157, 9]}, "seebeck_coefficient_by_axis_microvolt_per_K": {"best conducting": {"300 K": [-460, -266, -101, -18], "600 K": [-552, -355, -170, -47], "900 K": [-608, -411, -220, -68]}, "second": {"300 K": [-460, -266, -102, -24], "600 K": [-553, -356, -172, -38], "900 K": [-608, -410, -219, -60]}, "third": {"300 K": [-458, -263, -99, -8], "600 K": [-547, -350, -164, -26], "900 K": [-599, -402, -210, -49]}}, "conductivity_over_relaxation_time_1e18_per_ohm_m_s": {"300 K": [0.035, 0.35, 3.2, 18], "600 K": [0.031, 0.31, 2.9, 16], "900 K": [0.025, 0.25, 2.3, 13]}, "conductivity_over_relaxation_time_by_axis_1e18_per_ohm_m_s": {"best conducting": {"300 K": [0.04, 0.39, 3.7, 21], "600 K": [0.035, 0.35, 3.3, 19], "900 K": [0.029, 0.29, 2.7, 15]}, "second": {"300 K": [0.038, 0.38, 3.5, 21], "600 K": [0.034, 0.34, 3.2, 18], "900 K": [0.028, 0.28, 2.6, 15]}, "third": {"300 K": [0.028, 0.27, 2.5, 12], "600 K": [0.024, 0.24, 2.2, 11], "900 K": [0.019, 0.19, 1.7, 8.8]}}, "fermi_level_above_the_conduction_band_bottom_eV": {"300 K": [-0.07, -0.01, 0.09, 0.35], "600 K": [-0.21, -0.08, 0.06, 0.32], "900 K": [-0.37, -0.19, 0.01, 0.28]}, "conductivity_mass_in_electron_masses": {"300 K": [0.8, 0.81, 0.87, 1.6], "600 K": [0.91, 0.91, 0.97, 1.8], "900 K": [1.1, 1.1, 1.2, 2.2]}, "seebeck_mass_in_electron_masses": {"300 K": [0.77, 0.77, 0.78, 0.61], "600 K": [0.78, 0.78, 0.79, 0.65], "900 K": [0.8, 0.8, 0.8, 0.69]}, "highest_power_factor_over_relaxation_time_1e10_W_per_m_K2_s": {"300 K": 3.5, "600 K": 8.4, "900 K": 12}, "doping_at_that_power_factor_per_cm3": {"300 K": 5e+19, "600 K": 1e+20, "900 K": 2e+20}, "seebeck_coefficient_at_that_power_factor_microvolt_per_K": {"300 K": -141, "600 K": -153, "900 K": -170}, "gap_of_these_bands_eV": 7.04}, "structure": {"cell": {"a": 9.312, "b": 11.847, "c": 9.63, "beta": 98.3}, "sites": [["Ba", "4e", 0, 0.1968, 0.25], ["S", "8f", 0.0964, 0.3274, 0.8821], ["S", "8f", 0.243, 0.0446, 0.5755], ["O", "4e", 0, 0.6092, 0.25], ["O", "8f", 0.0024, 0.2603, 0.9527], ["O", "8f", 0.1292, 0.0152, 0.1293], ["O", "8f", 0.1399, 0.4313, 0.9713], ["O", "8f", 0.157, 0.3938, 0.3257], ["O", "8f", 0.2097, 0.0919, 0.4377], ["O", "8f", 0.2152, 0.2743, 0.8302]], "relaxed_in": "r²SCAN", "starting_structure": "a calculated one from the Materials Project"}, "ground_state": {"method": "r²SCAN", "program": "dft", "energy_above_hull_meV_per_atom": 0, "magnetic_order": "none"}, "notes_on_the_results": {"notes": ["The bands are r²SCAN's, corrected by a fit to HSE06's own levels at 35 k-points. Near the edges the fit misses a point that is left out of it by about 1 meV, on average.", "The bands have a gap of 7.04 eV, against a gap of 5.73 eV in r²SCAN with spin–orbit coupling.", "Within 0.3 eV of their bottom, the conduction bands have minima at Γ (one valley).", "The sums count the calculated bands' states within 1.2 eV of the band edges, with BoltzTraP2's limit on the Fermi function's argument (fd._FD_XMAX) set to 60. For the second set, our script finds the mean squared velocity at each energy in bins of 0.005 meV, on up to eight randomly shifted k-meshes.", "BoltzTraP2 interpolated the bands from 234 k-points that symmetry leaves distinct, and misses further points near the edges by about 1 meV. The crystal's lattice planes lie up to 9.5 Å apart, so each k-point near a band edge was put on a line of 12 across the zone, at right angles to those planes. As a check, the sums were repeated with lines of half as many, and with a Fourier series that is smoother from one line to the next, each time with other random shifts. That changes the given tables of Seebeck coefficients and conductivities by 3% or less, with a coefficient's size taken as at least 86 μV/K and at most 500."]}, "run_times": {"this_property": ["r²SCAN+SOC single point with band energies, 5 runs (36 atoms, 18 k-points): from 16 s (bands at 5 k-points) to 91 s (bands at 67 k-points) on 16 vCPUs, summing to 3.5 min.", "Gaussian-process model of a hybrid's correction to the bands, 3 runs: 1 to 2 s each on 4 vCPUs, summing to 5 s.", "HSE06+SOC single point with band energies, 4 runs (36 atoms, 8 k-points, light settings): from 76 s (bands at 6 k-points) to 2.3 min (bands at 9 k-points) on 32 vCPUs (AMD EPYC), summing to 6.6 min.", "r²SCAN+SOC single point with band energies, 3 runs (36 atoms, 18 k-points, bands at 57 k-points): 91 s to 5.8 min each on 16 vCPUs (Intel Xeon), summing to 9.0 min.", "BoltzTraP2, band interpolation and Boltzmann transport, 3 runs (36 atoms, 20 bands): from 17 s (234 irreducible k-points) to 23 s (129 irreducible k-points) on 4 vCPUs (AMD EPYC), summing to 62 s.", "BoltzTraP2, band interpolation and search for valleys (36 atoms, 20 bands, 69 irreducible k-points): 2 s on 4 vCPUs (AMD EPYC).", "Together these used 6.9 vCPU-hours."]}}